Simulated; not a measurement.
{"formula": "Pb4HgCl8", "space_group": "C2/m", "property": "electric field gradients and quadrupole couplings", "method": {"name": "r²SCAN+rVV10", "program": "dft", "known_error": "These runs use's own PAW data, which differ from the ground state's."}, "notes": ["The gradients are for atoms at rest. Vzz is the tensor's principal value of largest size. A coupling is the size of eQVzz/h, for the isotope's tabulated quadrupole moment Q (Stone, IAEA, INDC(NDS)-0833, 2021). A site's number counts its element's sites in the structure's order.", "Spin–orbit coupling is left out, which can move the gradients at and beside Pb and Hg. In our tests it moved some heavy elements' by next to nothing, and Bi's in Bi₂Se₃ by over half.", "The remaining notes are on the crystal's structure and ground state.", "Without spin–orbit coupling, the gap in r²SCAN+rVV10 of a halide of Tl or Pb is typically about 10% too narrow.", "With spin–orbit coupling a gap in r²SCAN+rVV10 is usually too narrow, so it needn't be nearer the real one than the gap without."], "caution": "Some of these results are doubtful; see the notes after them.", "values": {"sites": {"Pb1": {"Vzz_1e21_V_per_m2": 7.84, "asymmetry": 0.89}, "Pb2": {"Vzz_1e21_V_per_m2": 6.8, "asymmetry": 0.73}, "Hg": {"Vzz_1e21_V_per_m2": -7.49, "asymmetry": 0.6, "Vzz_axis": "along a", "isotope": "201Hg", "quadrupole_coupling_size_MHz": 70.1, "highest_NQR_line_MHz": 37.1}, "Cl1": {"Vzz_1e21_V_per_m2": -5.13, "asymmetry": 0.1, "isotope": "35Cl", "quadrupole_coupling_size_MHz": 10.1, "highest_NQR_line_MHz": 5.07}, "Cl2": {"Vzz_1e21_V_per_m2": -3.43, "asymmetry": 0.75, "isotope": "35Cl", "quadrupole_coupling_size_MHz": 6.78, "highest_NQR_line_MHz": 3.69}, "Cl3": {"Vzz_1e21_V_per_m2": -3.14, "asymmetry": 0.77, "isotope": "35Cl", "quadrupole_coupling_size_MHz": 6.2, "highest_NQR_line_MHz": 3.39}, "Cl4": {"Vzz_1e21_V_per_m2": -5.15, "asymmetry": 0.39, "isotope": "35Cl", "quadrupole_coupling_size_MHz": 10.2, "highest_NQR_line_MHz": 5.21}}}, "structure": {"cell": {"a": 22.122, "b": 4.376, "c": 12.438, "beta": 137.53}, "sites": [["Pb", "4i", 0.1286, 0, 0.3956], ["Pb", "4i", 0.3693, 0, 0.2058], ["Hg", "2a", 0, 0, 0], ["Cl", "4i", 0.0675, 0, 0.8395], ["Cl", "4i", 0.2453, 0, 0.8735], ["Cl", "4i", 0.3187, 0, 0.6805], ["Cl", "4i", 0.4044, 0, 0.4968]], "relaxed_in": "r²SCAN+rVV10", "starting_structure": "a calculated one from the Alexandria database"}, "ground_state": {"method": "r²SCAN+rVV10", "program": "dft", "energy_above_hull_meV_per_atom": 105, "magnetic_order": "none"}, "notes_on_the_results": {"notes": ["We haven't compared a gradient at Pb1, Pb2 and Hg with measurement, so the known error doesn't cover it.", "Where the asymmetry is near 1, Vzz's sign and axis say little.", "The remaining notes are on the crystal's structure and ground state.", "The crystal's relaxation moved far from the starting structure."]}, "run_times": {"this_property": ["r²SCAN+rVV10 single point with electric field gradients (13 atoms, 108 k-points): 58 s on 4 vCPUs (Intel Xeon)."]}}